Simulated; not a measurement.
{"material": "amorphous SiO₂/largely crystalline HfO₂ with an oxide layer of 75% Sn and 25% Tm", "family": "dipole layers between amorphous silica and largely crystalline hafnia", "design": {"dopant": "Sn", "codopant": "Tm", "share": 25}, "added_cations_1e14_per_cm2": {"Sn": 5.44, "Tm": 1.81}, "method": "Learned potentials made this structure. NEP89 quenched the two films, and PET-MAD relaxed them, and then, with every mass set to 25 u, melted the middle of the stack at 5000 K, held it at 3200 K for 4.5 ps, cooled it to 1400 K in 9 ps and then to 100 K, and relaxed it. r²SCAN in our DFT code at 500 eV (PAW, Γ point, dipole correction) then relaxed it for up to 12 steps, towards 0.12 eV/Å. Atoms tagged 0 stayed where the potentials put them, and those tagged 2 moved as one body. The undoped stacks' and crystalline oxides' values were calculated beforehand in our DFT code, with the same PAW files. A threshold shift is the vacuum step of a blank, which is the same stack with a layer of HfO₂, less this stack's. The learned potential is poor for open 4f shells, so it melted Lu in place of Tm, and only the DFT relaxation tells the two apart. There Tm is trivalent, with its 4f electrons held in the core, so their levels are left out of the gap.", "check_against_measurements": "This method missed its check: for six elements, differences between mean shifts were 0.32 V off, where 0.25 was allowed and predicting no change gives 0.44. That supports a large change's direction, and not its size. The other quantities are unchecked. No measured shift was compared for Sn. No measured shift was compared for Tm.", "limits": "There is no silicon channel, gate metal or fixed charge, and the layer was put at the interface by hand. The potentials have no explicit long-range electrostatics. PET-MAD's energies favour large dipoles more than r²SCAN's do, so it probably exaggerates differences between layers. The slab's free faces can set its gap. The melt's height is fixed by an assumed volume for each oxide, which the added thickness mostly repeats.", "note": "This is one small glass. Its step scatters from glass to glass by 0.6 to 1.2 V, depending on the layer, so only the mean of many is a prediction. A state's shares are as our DFT code divides it among the atoms, and another division would give other shares.", "caution": "Some of these results are doubtful; see the notes after them.", "zero_of_the_shifts": "The blank only adds HfO₂ to HfO₂, which should shift nothing, yet its vacuum step lies 0.26 ± 0.05 V from that of the stack with no layer, for an unknown cause. So the zero of these shifts is unsure by about that much, and those from the blank were mostly more negative than the measured ones. This layer's mean shift is negative from the blank and positive from the stack with no layer, so the calculation doesn't show which way it moves a threshold.", "threshold_shift_of_all_cells_V": {"mean": -0.07, "standard_error": 0.075, "cells": 117, "mean_from_the_stack_with_no_layer": 0.19}, "r2SCAN": {"vacuum_step_hafnia_less_silica_eV": -1.242, "slab_gap_eV": 2.387, "highest_filled_state_shares": {"O": 0.95, "Si": 0.02, "Hf": 0.01, "Sn": 0.01, "Tm": 0.01}, "lowest_empty_state_shares": {"O": 0.58, "Si": 0.02, "Hf": 0.06, "Sn": 0.35, "Tm": 0.0}, "threshold_shift_V": 0.788, "largest_force_left_eV_per_angstrom": 0.567, "dopants": {"Sn": {"effective_coordination_number": 5.03, "oxygen_bond_angstrom": 2.032, "share_of_its_oxygens_on_Si": 0.3, "share_of_its_oxygens_on_Hf": 0.74}, "Tm": {"effective_coordination_number": 4.54, "oxygen_bond_angstrom": 2.157, "share_of_its_oxygens_on_Si": 0.36, "share_of_its_oxygens_on_Hf": 0.64}}, "Si_O_Si_bridges": 40, "oxygens_on_one_Si": 16, "O_O_bonds": 0}, "structure_from_the_learned_potentials": {"cell_angstrom": [10.5, 10.5, 30.0], "elements": "O O Si Si Si O O O Si O O Si O O Si O Si O Si Si O O O O O Si O Si O O O O Si O Si Si O O Si O O O O Si O O O O O O Si O O Si O O O O O O Si O Si O Si Si O O O Si Si O O O O O O O Hf O O Hf O Hf O Hf Hf O Hf O Hf Hf O O Hf O O O Hf O O O O O O Hf O O Hf O O Hf O O Hf O Hf O Hf O Hf Hf Hf O Hf O Hf O O O Hf O O O O O O O O O Hf O O Hf Sn O O Sn O O O Sn O O Sn Sn O Tm Tm O O O O Sn O O O", "tags": "11100011100110011011101000011110000000100010011110101111001111101011100022111121112122111221121122212221122111211111211112212211121212112211111211111111111111111111111", "positions_angstrom": [[8.495, 7.309, 14.35], [9.065, 10.198, 11.21], [1.003, 6.985, 11.422], [5.177, 0.056, 7.187], [10.236, 8.836, 7.573], [8.065, 0.122, 8.886], [3.786, 7.523, 14.582], [1.182, 0.327, 10.665], [5.894, 3.098, 17.427], [1.141, 4.42, 7.966], [4.697, 5.555, 6.006], [0.366, 3.343, 11.435], [4.925, 4.322, 17.213], [2.021, 5.082, 5.602], [1.091, 3.98, 6.4], [10.113, 0.319, 14.559], [8.251, 5.837, 13.767], [6.965, 6.523, 7.15], [7.656, 10.154, 10.381], [4.858, 5.17, 9.802], [1.353, 6.4, 9.926], [5.476, 10.496, 8.75], [8.358, 6.423, 9.678], [4.266, 1.364, 6.788], [8.49, 2.088, 7.157], [3.159, 6.142, 6.132], [2.283, 10.496, 5.816], [4.968, 0.22, 10.283], [1.211, 4.382, 12.271], [1.372, 2.758, 10.274], [5.115, 6.787, 9.993], [9.384, 10.019, 6.777], [2.674, 8.983, 6.33], [4.204, 9.258, 6.907], [2.622, 1.268, 6.8], [8.585, 3.684, 6.813], [8.774, 4.814, 7.994], [2.877, 6.382, 7.719], [2.141, 1.375, 9.943], [6.706, 0.15, 6.581], [2.934, 7.616, 5.448], [1.292, 8.655, 7.162], [6.243, 8.157, 15.782], [8.154, 0.487, 7.308], [1.854, 2.555, 6.222], [7.02, 8.648, 10.396], [3.289, 4.766, 9.609], [2.241, 2.955, 18.657], [3.755, 4.493, 13.937], [9.471, 7.399, 7.38], [2.268, 7.645, 14.148], [7.084, 4.106, 6.223], [5.417, 4.448, 11.118], [10.066, 1.86, 14.013], [6.424, 0.59, 10.969], [4.514, 9.255, 10.841], [10.009, 3.853, 5.967], [5.543, 4.683, 8.37], [0.772, 8.57, 11.432], [10.036, 6.443, 11.766], [8.922, 5.586, 10.97], [5.693, 7.59, 12.492], [0.025, 9.729, 10.633], [2.164, 1.002, 8.36], [5.603, 8.018, 10.931], [2.068, 5.464, 8.783], [8.528, 2.276, 14.338], [3.712, 1.248, 10.432], [6.022, 2.464, 13.155], [8.352, 6.4, 8.012], [6.032, 5.204, 6.896], [10.206, 9.215, 9.153], [9.372, 3.266, 22.907], [1.866, 10.127, 22.288], [6.502, 2.772, 15.927], [7.604, 6.684, 19.378], [7.691, 8.841, 17.764], [9.161, 5.189, 17.022], [3.308, 8.527, 22.737], [7.822, 5.569, 12.19], [10.195, 5.129, 20.805], [8.022, 8.882, 15.549], [9.95, 8.61, 24.552], [5.871, 3.703, 21.517], [1.897, 1.532, 24.213], [3.078, 1.49, 22.55], [3.391, 1.25, 19.025], [2.199, 10.09, 19.324], [6.039, 7.282, 20.524], [4.126, 3.309, 22.703], [8.683, 1.348, 22.703], [8.735, 1.658, 18.866], [5.385, 9.183, 19.837], [6.807, 4.683, 23.448], [5.97, 10.42, 21.517], [4.867, 3.673, 19.872], [9.763, 6.96, 22.666], [7.209, 7.673, 24.478], [5.934, 6.547, 23.527], [7.185, 0.296, 16.328], [9.877, 10.102, 22.412], [1.501, 3.482, 22.414], [1.978, 8.578, 24.367], [6.803, 1.882, 21.938], [2.046, 6.879, 12.696], [0.623, 6.853, 24.127], [1.72, 6.742, 22.428], [7.726, 8.913, 20.872], [8.857, 8.444, 19.279], [2.331, 5.02, 20.534], [1.889, 4.958, 24.436], [0.779, 2.816, 17.048], [10.145, 3.362, 18.898], [1.812, 9.179, 14.333], [6.508, 1.121, 14.47], [0.127, 8.511, 20.478], [8.716, 5.17, 22.668], [9.42, 4.856, 14.352], [8.693, 5.022, 19.15], [2.917, 7.96, 20.818], [1.101, 6.78, 20.38], [3.02, 5.103, 22.728], [0.508, 3.315, 24.108], [4.717, 6.829, 19.009], [8.379, 8.47, 23.073], [9.892, 1.35, 24.395], [0.571, 10.474, 20.595], [10.069, 6.687, 18.816], [7.729, 4.351, 20.858], [7.376, 10.263, 23.071], [1.009, 3.458, 20.41], [9.913, 5.141, 24.448], [10.236, 8.502, 16.565], [5.393, 8.318, 22.29], [7.421, 6.77, 22.095], [7.092, 0.71, 19.433], [3.938, 6.694, 23.788], [4.304, 10.451, 22.975], [1.909, 1.644, 20.767], [9.764, 10.407, 18.929], [8.298, 3.765, 15.722], [4.395, 1.076, 20.73], [5.03, 5.71, 21.665], [0.684, 10.2, 24.001], [6.141, 10.203, 17.911], [5.117, 1.72, 17.908], [9.357, 2.199, 16.92], [0.878, 10.014, 15.811], [4.827, 0.056, 14.382], [6.937, 5.04, 14.458], [4.146, 9.916, 17.709], [5.466, 4.297, 13.098], [1.435, 4.71, 16.78], [10.39, 2.126, 12.452], [5.324, 8.678, 14.116], [0.411, 6.481, 16.909], [7.377, 3.428, 18.216], [3.687, 4.97, 18.683], [1.752, 4.646, 14.204], [1.336, 6.668, 15.1], [9.694, 1.656, 20.809], [9.565, 4.094, 10.732], [0.65, 2.762, 14.933], [3.498, 8.466, 18.95], [1.627, 0.952, 16.932], [7.342, 9.836, 13.919], [2.032, 7.043, 18.417]]}, "structure_after_r2SCAN": {"cell_angstrom": [10.5, 10.5, 30.0], "elements": "O O Si Si Si O O O Si O O Si O O Si O Si O Si Si O O O O O Si O Si O O O O Si O Si Si O O Si O O O O Si O O O O O O Si O O Si O O O O O O Si O Si O Si Si O O O Si Si O O O O O O O Hf O O Hf O Hf O Hf Hf O Hf O Hf Hf O O Hf O O O Hf O O O O O O Hf O O Hf O O Hf O O Hf O Hf O Hf O Hf Hf Hf O Hf O Hf O O O Hf O O O O O O O O O Hf O O Hf Sn O O Sn O O O Sn O O Sn Sn O Tm Tm O O O O Sn O O O", "tags": "11100011100110011011101000011110000000100010011110101111001111101011100022111121112122111221121122212221122111211111211112212211121212112211111211111111111111111111111", "positions_angstrom": [[8.196, 7.136, 14.324], [9.046, 10.169, 11.206], [0.938, 6.93, 11.351], [5.177, 0.056, 7.187], [10.236, 8.836, 7.573], [8.065, 0.122, 8.886], [3.694, 7.371, 14.543], [1.244, 0.218, 10.689], [5.605, 2.858, 17.079], [1.141, 4.42, 7.966], [4.697, 5.555, 6.006], [0.223, 3.228, 11.275], [4.675, 4.101, 16.796], [2.021, 5.082, 5.602], [1.091, 3.98, 6.4], [9.923, 0.11, 14.352], [8.054, 5.69, 13.635], [6.965, 6.523, 7.15], [7.642, 10.132, 10.368], [4.832, 5.188, 9.761], [1.289, 6.411, 9.852], [5.476, 10.496, 8.75], [8.352, 6.454, 9.655], [4.266, 1.364, 6.788], [8.49, 2.088, 7.157], [3.159, 6.142, 6.132], [2.283, 10.496, 5.816], [4.959, 0.234, 10.276], [1.091, 4.221, 12.132], [1.249, 2.656, 10.143], [5.071, 6.805, 9.914], [9.384, 10.019, 6.777], [2.674, 8.983, 6.33], [4.204, 9.258, 6.907], [2.622, 1.268, 6.8], [8.585, 3.684, 6.813], [8.774, 4.814, 7.994], [2.877, 6.382, 7.719], [2.126, 1.319, 9.934], [6.706, 0.15, 6.581], [2.934, 7.616, 5.448], [1.292, 8.655, 7.162], [5.986, 8.411, 15.769], [8.154, 0.487, 7.308], [1.854, 2.555, 6.222], [6.99, 8.632, 10.402], [3.262, 4.767, 9.628], [2.013, 2.723, 18.313], [3.584, 4.36, 13.827], [9.471, 7.399, 7.38], [2.207, 7.482, 13.994], [7.084, 4.106, 6.223], [5.418, 4.456, 11.052], [9.877, 1.658, 13.762], [6.422, 0.577, 10.962], [4.497, 9.27, 10.841], [10.009, 3.853, 5.967], [5.543, 4.683, 8.37], [0.639, 8.493, 11.468], [10.017, 6.309, 11.741], [8.873, 5.538, 10.9], [5.556, 7.495, 12.431], [0.01, 9.697, 10.641], [2.164, 1.002, 8.36], [5.557, 8.004, 10.889], [2.068, 5.464, 8.783], [8.331, 2.09, 14.024], [3.699, 1.257, 10.432], [5.738, 2.313, 12.897], [8.352, 6.4, 8.012], [6.032, 5.204, 6.896], [10.206, 9.215, 9.153], [9.101, 2.958, 22.495], [1.595, 9.818, 21.876], [6.246, 2.589, 15.569], [7.348, 6.4, 19.0], [7.632, 8.591, 17.392], [8.991, 4.935, 16.725], [3.038, 8.219, 22.325], [7.721, 5.558, 12.048], [9.931, 4.842, 20.426], [7.993, 8.844, 15.326], [9.679, 8.302, 24.14], [5.588, 3.379, 21.078], [1.626, 1.224, 23.801], [2.806, 1.182, 22.138], [3.123, 0.947, 18.565], [1.932, 9.774, 18.928], [5.738, 6.945, 20.116], [3.855, 3.0, 22.291], [8.412, 1.039, 22.291], [8.412, 1.279, 18.387], [5.139, 8.836, 19.378], [6.536, 4.374, 23.036], [5.72, 10.114, 21.064], [4.639, 3.419, 19.403], [9.492, 6.652, 22.254], [6.938, 7.365, 24.066], [5.663, 6.238, 23.115], [7.204, 0.256, 16.16], [9.606, 9.793, 22.0], [1.23, 3.174, 22.002], [1.706, 8.27, 23.955], [6.523, 1.562, 21.492], [2.071, 6.762, 12.526], [0.352, 6.545, 23.715], [1.449, 6.434, 22.016], [7.44, 8.634, 20.5], [8.611, 8.136, 18.974], [2.075, 4.742, 20.129], [1.618, 4.649, 24.024], [0.554, 2.628, 16.756], [9.872, 3.036, 18.553], [1.765, 9.033, 14.112], [6.335, 1.014, 14.19], [-0.123, 8.226, 20.122], [8.445, 4.862, 22.256], [9.231, 4.699, 14.168], [8.448, 4.726, 18.807], [2.67, 7.649, 20.413], [0.852, 6.502, 20.012], [2.749, 4.795, 22.316], [0.238, 3.007, 23.696], [4.418, 6.528, 18.594], [8.108, 8.162, 22.661], [9.621, 1.042, 23.983], [0.292, 10.199, 20.192], [9.823, 6.415, 18.476], [7.45, 4.046, 20.462], [7.105, 9.955, 22.659], [0.76, 3.174, 20.023], [9.642, 4.832, 24.036], [10.086, 8.338, 16.206], [5.122, 8.01, 21.878], [7.148, 6.468, 21.682], [6.775, 0.344, 18.974], [3.667, 6.385, 23.376], [4.033, 10.143, 22.563], [1.612, 1.344, 20.358], [9.549, 10.113, 18.502], [8.075, 3.533, 15.479], [4.111, 0.758, 20.291], [4.751, 5.393, 21.259], [0.413, 9.892, 23.589], [5.88, 9.794, 17.367], [4.827, 1.462, 17.464], [9.162, 1.996, 16.522], [0.789, 9.839, 15.561], [4.622, 0.001, 14.23], [6.737, 4.872, 14.266], [3.845, 9.669, 17.318], [5.27, 4.165, 12.978], [1.256, 4.514, 16.504], [10.218, 1.971, 12.22], [5.127, 8.628, 13.99], [0.184, 6.285, 16.605], [7.13, 3.18, 17.797], [3.337, 4.703, 18.194], [1.582, 4.469, 14.062], [1.188, 6.527, 14.871], [9.34, 1.308, 20.388], [9.441, 4.027, 10.613], [0.474, 2.545, 14.662], [3.242, 8.194, 18.559], [1.478, 0.789, 16.678], [7.121, 9.66, 13.708], [1.764, 6.786, 18.028]]}, "notes_on_the_results": {"known_limit": "Where our DFT code holds a lanthanide's 4f shell in the core, it uses pslibrary's PAW files with an added f projector. That projector was set by agreement with VASP, so a repeat in VASP isn't wholly independent. "}, "run_times": ["melt and quench of 2 cells with the learned potential PET-MAD, 64 runs (167 atoms): 2,134 to 5,450 s each on 4 vCPUs (AMD EPYC, Intel Xeon).", "r²SCAN relaxation in our DFT code, 127 runs (167 atoms): 148 to 1,973 s each on 16 vCPUs (AMD EPYC, Intel Xeon).", "HSE06 single point in our DFT code, 4 runs (167 atoms): 492 to 807 s each on 16 vCPUs (AMD EPYC)."]}